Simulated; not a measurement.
{"material": "amorphous Sc₀.₈La₀.₂O₁.₅ on GaN", "family": "amorphous insulators on GaN and silicon carbide", "design": {"channel": "GaN", "host": "Sc", "guest": "La", "share": 0.2, "nitrogen": 0}, "what": "one periodic stack of amorphous Sc₀.₈La₀.₂O₁.₅ and GaN(0001), with two interfaces", "formula": "Ga120La9Sc35H18N120O75", "method": "Quenched from the melt with the learned potential PET-MAD, and partly relaxed in r²SCAN with the channel's inner planes held. The barriers use this stack's line-up, HSE06 edges for the channel, and dielectric-dependent PBE0 edges for the vibrating glass. The channel is two mirrored halves, whose backs are capped with hydrogen and face each other across a gap.", "check_against_measurements": {"summary": "Barriers for holes were compared with 18 photoemission values from three groups, mostly of simple oxides on GaN. A change of insulator within one group's values was 0.63 eV off, against 1.03 eV for predicting no change, but among the metal oxides alone it was hardly better than predicting no change. Barriers for electrons failed the same check (1.6 eV off, no better than no change), and oxynitrides, the interface's own dipole and the other properties are unchecked.", "properties": {"barrier for holes": {"bar": "missed, with an error in a change of 0.63 eV, where 0.5 was allowed and predicting no change gives 1.03", "least_change_taken_as_resolved": "0.65 eV"}}, "failed": {"barrier for electrons": "an error in a change of 1.63 eV, against a bar of 0.50 and 1.60 for predicting no change"}}, "known_limit": "Against 12 measured cases on GaN and SiC, ten of this method's conduction edges were within about 0.8 eV, as often high as low. MgO's was about 3 eV too low, and that of an oxide of Al and Ti 1.5 eV too high. So a change in the barrier for electrons between insulators was no better than predicting none.", "caveats": ["By our own rule, a cell is partly crystallised if its cations' strongest Bragg peak is over half a perfect crystal's. Glassy ones have 0.15 to 0.4 of it, and some lie between.", "The hybrid's gaps of these glasses can miss those of real films by about 2 eV either way. Silica's is 9.9 eV against a measured 8.9 (Afanas'ev and Stesmans, 2000), and MgO's barriers on GaN are 2.3 eV for holes and 0.1 for electrons, against a measured 1.2 and 2.8 (Supardan and colleagues, 2019)."], "quench_ps": 13.8, "partly_crystallised": false, "strongest_bragg_peak_of_the_cations": 0.286, "barriers_ev": {"electrons": 1.779, "holes": 0.904}, "r2scan_gap_at_one_k_point_ev": 2.427, "largest_force_left_ev_angstrom": 0.075, "structure_from_learned_potential": {"lattice_angstrom": [[9.567, 5.524, 0.0], [-9.567, 5.524, 0.0], [0.0, 0.0, 46.16]], "sites_fractional": [["Ga", 0.9972, 0.5012, 0.6086], ["Ga", 0.1643, 0.8341, 0.6081], ["Ga", 0.9951, 0.9996, 0.606], ["Ga", 0.1641, 0.3371, 0.6071], ["Ga", 0.331, 0.6681, 0.6084], ["Ga", 0.3324, 0.167, 0.607], ["Ga", 0.4971, 0.5003, 0.6083], ["Ga", 0.6634, 0.8343, 0.6078], ["Ga", 0.4967, 0.0002, 0.609], ["Ga", 0.6643, 0.3341, 0.6089], ["Ga", 0.8297, 0.6663, 0.608], ["Ga", 0.8316, 0.1692, 0.6086], ["N", 0.164, 0.6672, 0.5945], ["N", 0.3304, 0.9996, 0.5939], ["N", 0.1645, 0.1684, 0.5942], ["N", 0.3321, 0.5022, 0.594], ["N", 0.4971, 0.8339, 0.5942], ["N", 0.4983, 0.3347, 0.594], ["N", 0.6639, 0.6672, 0.5944], ["N", 0.8291, 0.0012, 0.5937], ["N", 0.6636, 0.167, 0.595], ["N", 0.8313, 0.5006, 0.5943], ["N", 0.9972, 0.8327, 0.594], ["N", 0.9973, 0.3357, 0.594], ["Ga", 0.1665, 0.6666, 0.5519], ["Ga", 0.3332, 0.9997, 0.5516], ["Ga", 0.1667, 0.1672, 0.5515], ["Ga", 0.3336, 0.5006, 0.5517], ["Ga", 0.4996, 0.8335, 0.5519], ["Ga", 0.5003, 0.3338, 0.5517], ["Ga", 0.6664, 0.6667, 0.5518], ["Ga", 0.8324, 0.0003, 0.5515], ["Ga", 0.6661, 0.1667, 0.5522], ["Ga", 0.8332, 0.5, 0.5519], ["Ga", 0.9998, 0.8328, 0.5515], ["Ga", 0.9994, 0.3337, 0.5517], ["N", 0.0, 0.5, 0.5377], ["N", 0.1667, 0.8333, 0.5377], ["N", 0.0, 0.0, 0.5377], ["N", 0.1667, 0.3333, 0.5377], ["N", 0.3333, 0.6667, 0.5377], ["N", 0.3333, 0.1667, 0.5377], ["N", 0.5, 0.5, 0.5377], ["N", 0.6667, 0.8333, 0.5377], ["N", 0.5, 0.0, 0.5377], ["N", 0.6667, 0.3333, 0.5377], ["N", 0.8333, 0.6667, 0.5377], ["N", 0.8333, 0.1667, 0.5377], ["Ga", 0.0, 0.5, 0.4953], ["Ga", 0.1667, 0.8333, 0.4953], ["Ga", 0.0, 0.0, 0.4953], ["Ga", 0.1667, 0.3333, 0.4953], ["Ga", 0.3333, 0.6667, 0.4953], ["Ga", 0.3333, 0.1667, 0.4953], ["Ga", 0.5, 0.5, 0.4953], ["Ga", 0.6667, 0.8333, 0.4953], ["Ga", 0.5, 0.0, 0.4953], ["Ga", 0.6667, 0.3333, 0.4953], ["Ga", 0.8333, 0.6667, 0.4953], ["Ga", 0.8333, 0.1667, 0.4953], ["N", 0.1667, 0.6667, 0.4814], ["N", 0.3333, 1.0, 0.4814], ["N", 0.1667, 0.1667, 0.4814], ["N", 0.3333, 0.5, 0.4814], ["N", 0.5, 0.8333, 0.4814], ["N", 0.5, 0.3333, 0.4814], ["N", 0.6667, 0.6667, 0.4814], ["N", 0.8333, 1.0, 0.4814], ["N", 0.6667, 0.1667, 0.4814], ["N", 0.8333, 0.5, 0.4814], ["N", 0.0, 0.8333, 0.4814], ["N", 1.0, 0.3333, 0.4814], ["Ga", 0.1667, 0.6667, 0.439], ["Ga", 0.3333, 1.0, 0.439], ["Ga", 0.1667, 0.1667, 0.439], ["Ga", 0.3333, 0.5, 0.439], ["Ga", 0.5, 0.8333, 0.439], ["Ga", 0.5, 0.3333, 0.439], ["Ga", 0.6667, 0.6667, 0.439], ["Ga", 0.8333, 1.0, 0.439], ["Ga", 0.6667, 0.1667, 0.439], ["Ga", 0.8333, 0.5, 0.439], ["Ga", 0.0, 0.8333, 0.439], ["Ga", 1.0, 0.3333, 0.439], ["N", 0.0, 0.5, 0.4252], ["N", 0.1667, 0.8333, 0.4252], ["N", 0.0, 0.0, 0.4252], ["N", 0.1667, 0.3333, 0.4252], ["N", 0.3333, 0.6667, 0.4252], ["N", 0.3333, 0.1667, 0.4252], ["N", 0.5, 0.5, 0.4252], ["N", 0.6667, 0.8333, 0.4252], ["N", 0.5, 0.0, 0.4252], ["N", 0.6667, 0.3333, 0.4252], ["N", 0.8333, 0.6667, 0.4252], ["N", 0.8333, 0.1667, 0.4252], ["Ga", 0.0, 0.5, 0.3828], ["Ga", 0.1667, 0.8333, 0.3828], ["Ga", 0.0, 0.0, 0.3828], ["Ga", 0.1667, 0.3333, 0.3828], ["Ga", 0.3333, 0.6667, 0.3828], ["Ga", 0.3333, 0.1667, 0.3828], ["Ga", 0.5, 0.5, 0.3828], ["Ga", 0.6667, 0.8333, 0.3828], ["Ga", 0.5, 0.0, 0.3828], ["Ga", 0.6667, 0.3333, 0.3828], ["Ga", 0.8333, 0.6667, 0.3828], ["Ga", 0.8333, 0.1667, 0.3828], ["N", 0.1667, 0.6667, 0.3689], ["N", 0.3333, 1.0, 0.3689], ["N", 0.1667, 0.1667, 0.3689], ["N", 0.3333, 0.5, 0.3689], ["N", 0.5, 0.8333, 0.3689], ["N", 0.5, 0.3333, 0.3689], ["N", 0.6667, 0.6667, 0.3689], ["N", 0.8333, 1.0, 0.3689], ["N", 0.6667, 0.1667, 0.3689], ["N", 0.8333, 0.5, 0.3689], ["N", 0.0, 0.8333, 0.3689], ["N", 1.0, 0.3333, 0.3689], ["H", 0.3333, 1.0, 0.3468], ["H", 0.1667, 0.1667, 0.3468], ["H", 0.3333, 0.5, 0.3468], ["H", 0.5, 0.8333, 0.3468], ["H", 0.6667, 0.6667, 0.3468], ["H", 0.6667, 0.1667, 0.3468], ["H", 0.8333, 0.5, 0.3468], ["H", 0.0, 0.8333, 0.3468], ["H", 1.0, 0.3333, 0.3468], ["Ga", 0.9973, 0.4962, 0.0016], ["Ga", 0.1662, 0.8322, 0.9973], ["Ga", 0.9995, 0.9966, 0.0], ["Ga", 0.1642, 0.3289, 0.9979], ["Ga", 0.3317, 0.6631, 0.0085], ["Ga", 0.3288, 0.1619, 0.9953], ["Ga", 0.5018, 0.4959, 0.9987], ["Ga", 0.6716, 0.831, 0.0002], ["Ga", 0.4995, 0.9958, 0.9998], ["Ga", 0.661, 0.3237, 0.0031], ["Ga", 0.8302, 0.6575, 0.9975], ["Ga", 0.8355, 0.1653, 0.9997], ["N", 0.166, 0.6675, 0.0141], ["N", 0.3316, 0.9977, 0.0121], ["N", 0.1664, 0.1652, 0.0129], ["N", 0.3332, 0.4954, 0.0131], ["N", 0.5016, 0.8294, 0.014], ["N", 0.4927, 0.3267, 0.0136], ["N", 0.6671, 0.6616, 0.0132], ["N", 0.8342, 0.9996, 0.0142], ["N", 0.6671, 0.1587, 0.0146], ["N", 0.8297, 0.4939, 0.0145], ["N", 0.9974, 0.8259, 0.0123], ["N", 0.0009, 0.3306, 0.0139], ["Ga", 0.1648, 0.6676, 0.0572], ["Ga", 0.3328, 0.0005, 0.0551], ["Ga", 0.1674, 0.1664, 0.0554], ["Ga", 0.3334, 0.4967, 0.0567], ["Ga", 0.5026, 0.8352, 0.0571], ["Ga", 0.4976, 0.3316, 0.0559], ["Ga", 0.6672, 0.6656, 0.0557], ["Ga", 0.8341, 0.0007, 0.0563], ["Ga", 0.6674, 0.1656, 0.0567], ["Ga", 0.8326, 0.5, 0.0565], ["Ga", 0.9993, 0.832, 0.0553], ["Ga", 0.0003, 0.3324, 0.0562], ["N", 0.0, 0.5, 0.0701], ["N", 0.1667, 0.8333, 0.0701], ["N", 0.0, 0.0, 0.0701], ["N", 0.1667, 0.3333, 0.0701], ["N", 0.3333, 0.6667, 0.0701], ["N", 0.3333, 0.1667, 0.0701], ["N", 0.5, 0.5, 0.0701], ["N", 0.6667, 0.8333, 0.0701], ["N", 0.5, 0.0, 0.0701], ["N", 0.6667, 0.3333, 0.0701], ["N", 0.8333, 0.6667, 0.0701], ["N", 0.8333, 0.1667, 0.0701], ["Ga", 0.0, 0.5, 0.1125], ["Ga", 0.1667, 0.8333, 0.1125], ["Ga", 0.0, 0.0, 0.1125], ["Ga", 0.1667, 0.3333, 0.1125], ["Ga", 0.3333, 0.6667, 0.1125], ["Ga", 0.3333, 0.1667, 0.1125], ["Ga", 0.5, 0.5, 0.1125], ["Ga", 0.6667, 0.8333, 0.1125], ["Ga", 0.5, 0.0, 0.1125], ["Ga", 0.6667, 0.3333, 0.1125], ["Ga", 0.8333, 0.6667, 0.1125], ["Ga", 0.8333, 0.1667, 0.1125], ["N", 0.1667, 0.6667, 0.1264], ["N", 0.3333, 1.0, 0.1264], ["N", 0.1667, 0.1667, 0.1264], ["N", 0.3333, 0.5, 0.1264], ["N", 0.5, 0.8333, 0.1264], ["N", 0.5, 0.3333, 0.1264], ["N", 0.6667, 0.6667, 0.1264], ["N", 0.8333, 1.0, 0.1264], ["N", 0.6667, 0.1667, 0.1264], ["N", 0.8333, 0.5, 0.1264], ["N", 0.0, 0.8333, 0.1264], ["N", 1.0, 0.3333, 0.1264], ["Ga", 0.1667, 0.6667, 0.1688], ["Ga", 0.3333, 1.0, 0.1688], ["Ga", 0.1667, 0.1667, 0.1688], ["Ga", 0.3333, 0.5, 0.1688], ["Ga", 0.5, 0.8333, 0.1688], ["Ga", 0.5, 0.3333, 0.1688], ["Ga", 0.6667, 0.6667, 0.1688], ["Ga", 0.8333, 1.0, 0.1688], ["Ga", 0.6667, 0.1667, 0.1688], ["Ga", 0.8333, 0.5, 0.1688], ["Ga", 0.0, 0.8333, 0.1688], ["Ga", 1.0, 0.3333, 0.1688], ["N", 0.0, 0.5, 0.1827], ["N", 0.1667, 0.8333, 0.1827], ["N", 0.0, 0.0, 0.1827], ["N", 0.1667, 0.3333, 0.1827], ["N", 0.3333, 0.6667, 0.1827], ["N", 0.3333, 0.1667, 0.1827], ["N", 0.5, 0.5, 0.1827], ["N", 0.6667, 0.8333, 0.1827], ["N", 0.5, 0.0, 0.1827], ["N", 0.6667, 0.3333, 0.1827], ["N", 0.8333, 0.6667, 0.1827], ["N", 0.8333, 0.1667, 0.1827], ["Ga", 0.0, 0.5, 0.2251], ["Ga", 0.1667, 0.8333, 0.2251], ["Ga", 0.0, 0.0, 0.2251], ["Ga", 0.1667, 0.3333, 0.2251], ["Ga", 0.3333, 0.6667, 0.2251], ["Ga", 0.3333, 0.1667, 0.2251], ["Ga", 0.5, 0.5, 0.2251], ["Ga", 0.6667, 0.8333, 0.2251], ["Ga", 0.5, 0.0, 0.2251], ["Ga", 0.6667, 0.3333, 0.2251], ["Ga", 0.8333, 0.6667, 0.2251], ["Ga", 0.8333, 0.1667, 0.2251], ["N", 0.1667, 0.6667, 0.2389], ["N", 0.3333, 1.0, 0.2389], ["N", 0.1667, 0.1667, 0.2389], ["N", 0.3333, 0.5, 0.2389], ["N", 0.5, 0.8333, 0.2389], ["N", 0.5, 0.3333, 0.2389], ["N", 0.6667, 0.6667, 0.2389], ["N", 0.8333, 1.0, 0.2389], ["N", 0.6667, 0.1667, 0.2389], ["N", 0.8333, 0.5, 0.2389], ["N", 0.0, 0.8333, 0.2389], ["N", 1.0, 0.3333, 0.2389], ["H", 0.3333, 1.0, 0.261], ["H", 0.1667, 0.1667, 0.261], ["H", 0.3333, 0.5, 0.261], ["H", 0.5, 0.8333, 0.261], ["H", 0.6667, 0.6667, 0.261], ["H", 0.6667, 0.1667, 0.261], ["H", 0.8333, 0.5, 0.261], ["H", 0.0, 0.8333, 0.261], ["H", 1.0, 0.3333, 0.261], ["O", 0.2211, 0.9641, 0.7466], ["Sc", 0.9118, 0.4589, 0.7467], ["O", 0.8525, 0.3584, 0.7002], ["Sc", 0.1593, 0.1696, 0.6674], ["O", 0.7281, 0.1501, 0.8609], ["O", 0.0577, 0.5438, 0.9058], ["Sc", 0.6565, 0.6659, 0.6753], ["Sc", 0.6627, 0.4388, 0.9389], ["O", 0.0055, 0.1685, 0.6938], ["Sc", 0.6435, 0.1619, 0.7119], ["Sc", 0.3288, 0.9991, 0.6744], ["O", 0.6917, 0.8379, 0.961], ["Sc", 0.8373, 0.0008, 0.9373], ["Sc", 0.1068, 0.3742, 0.8047], ["O", 0.6829, 0.956, 0.9084], ["O", 0.9339, 0.3473, 0.7788], ["O", 0.1205, 0.2014, 0.7838], ["Sc", 0.084, 0.1779, 0.8757], ["Sc", 0.6069, 0.2079, 0.8406], ["Sc", 0.6187, 0.3881, 0.7755], ["O", 0.3313, 0.1651, 0.6475], ["O", 0.8721, 0.715, 0.8501], ["O", 0.7089, 0.3018, 0.7461], ["La", 0.3303, 0.7048, 0.7471], ["O", 0.9993, 0.2792, 0.8962], ["Sc", 0.3991, 0.1629, 0.8901], ["O", 0.4456, 0.0265, 0.8545], ["O", 0.5588, 0.0422, 0.7473], ["O", 0.3252, 0.6666, 0.6489], ["Sc", 0.1144, 0.9957, 0.9286], ["O", 0.6635, 0.3518, 0.6485], ["Sc", 0.8185, 0.8596, 0.8691], ["O", 0.9918, 0.9936, 0.9605], ["La", 0.941, 0.5749, 0.819], ["O", 0.7789, 0.3517, 0.9156], ["O", 0.9167, 0.8644, 0.7546], ["O", 0.9941, 0.6848, 0.6975], ["O", 0.4907, 0.6696, 0.6946], ["O", 0.152, 0.006, 0.6926], ["O", 0.3266, 0.8278, 0.6964], ["O", 0.1647, 0.3428, 0.6476], ["O", 0.1666, 0.508, 0.6962], ["O", 0.2301, 0.1907, 0.9021], ["O", 0.0133, 0.5085, 0.9625], ["Sc", 0.026, 0.3761, 0.9354], ["Sc", 0.8739, 0.3412, 0.8765], ["La", 0.2318, 0.5786, 0.8733], ["O", 0.2765, 0.537, 0.7892], ["Sc", 0.002, 0.6514, 0.9347], ["O", 0.1459, 0.7425, 0.8454], ["Sc", 0.3283, 0.8753, 0.8266], ["O", 0.1836, 0.3156, 0.8413], ["La", 0.6274, 0.5095, 0.862], ["O", 0.4668, 0.271, 0.8533], ["O", 0.038, 0.0013, 0.8499], ["O", 0.1704, 0.3471, 0.9578], ["O", 0.6018, 0.21, 0.7979], ["O", 0.7404, 0.8703, 0.8304], ["O", 0.4107, 0.2449, 0.7639], ["O", 0.4747, 0.9821, 0.6486], ["Sc", 0.3522, 0.9159, 0.9299], ["Sc", 0.9932, 0.3342, 0.6757], ["O", 0.5158, 0.3685, 0.908], ["O", 0.7637, 0.411, 0.8498], ["Sc", 0.4979, 0.8401, 0.6738], ["O", 0.3165, 0.3218, 0.6941], ["O", 0.9819, 0.7792, 0.9076], ["O", 0.2869, 0.0206, 0.8073], ["O", 0.5049, 0.9822, 0.9604], ["La", 0.5277, 0.7037, 0.9259], ["O", 0.3874, 0.8498, 0.7869], ["Sc", 0.666, 0.1617, 0.9375], ["O", 0.5062, 0.4892, 0.9583], ["Sc", 0.8288, 0.0114, 0.6724], ["O", 0.6609, 0.8379, 0.6484], ["O", 0.7995, 0.0285, 0.769], ["O", 0.3298, 0.4981, 0.9079], ["Sc", 0.1603, 0.6674, 0.6746], ["O", 0.57, 0.7466, 0.7577], ["O", 0.8271, 0.6702, 0.6487], ["La", 0.322, 0.2477, 0.8137], ["O", 0.8465, 0.1765, 0.9576], ["O", 0.8483, 0.1755, 0.6483], ["O", 0.4916, 0.501, 0.6489], ["O", 0.6283, 0.2842, 0.9641], ["O", 0.6733, 0.9894, 0.6997], ["Sc", 0.332, 0.3466, 0.9328], ["O", 0.2988, 0.1519, 0.9554], ["Sc", 0.0721, 0.8436, 0.8695], ["Sc", 0.498, 0.3336, 0.674], ["O", 0.433, 0.7759, 0.8462], ["O", 0.5134, 0.0848, 0.9084], ["O", 0.8218, 0.6132, 0.9579], ["O", 0.8204, 0.8386, 0.6955], ["O", 0.2406, 0.9616, 0.8994], ["Sc", 0.9886, 0.8381, 0.6719], ["O", 0.9943, 0.5038, 0.6495], ["O", 0.1659, 0.8271, 0.9561], ["O", 0.3862, 0.7906, 0.9055], ["O", 0.0916, 0.652, 0.7525], ["O", 0.6507, 0.6985, 0.8867], ["Sc", 0.3963, 0.0408, 0.7705], ["O", 0.5532, 0.4777, 0.8085], ["O", 0.1565, 0.8319, 0.6488], ["O", 0.9526, 0.0022, 0.9028], ["O", 0.9893, 0.9979, 0.6465], ["O", 0.0255, 0.442, 0.8399], ["O", 0.6592, 0.5008, 0.6942], ["La", 0.2058, 0.1664, 0.7365], ["Sc", 0.3273, 0.5016, 0.675], ["Sc", 0.5514, 0.9521, 0.8774], ["O", 0.8215, 0.54, 0.7734], ["Sc", 0.742, 0.882, 0.7379], ["O", 0.479, 0.1648, 0.6966], ["Sc", 0.8203, 0.4962, 0.6742], ["La", 0.939, 0.9742, 0.7998], ["Sc", 0.7294, 0.164, 0.7736], ["Sc", 0.0423, 0.7935, 0.7384], ["La", 0.5231, 0.7055, 0.8065]]}, "structure_after_r2scan": {"lattice_angstrom": [[9.567, 5.524, 0.0], [-9.567, 5.524, 0.0], [0.0, 0.0, 46.16]], "sites_fractional": [["Ga", 0.999, 0.5028, 0.6084], ["Ga", 0.1662, 0.8358, 0.6082], ["Ga", 0.9972, 0.0015, 0.6061], ["Ga", 0.1657, 0.338, 0.6073], ["Ga", 0.3326, 0.6696, 0.6085], ["Ga", 0.3336, 0.1683, 0.6074], ["Ga", 0.4984, 0.5018, 0.6085], ["Ga", 0.6648, 0.8357, 0.6078], ["Ga", 0.498, 0.0014, 0.609], ["Ga", 0.6658, 0.3357, 0.6088], ["Ga", 0.8309, 0.6677, 0.6079], ["Ga", 0.8332, 0.1709, 0.6084], ["N", 0.166, 0.669, 0.5945], ["N", 0.332, 0.0014, 0.594], ["N", 0.1663, 0.1699, 0.5941], ["N", 0.3334, 0.5035, 0.5942], ["N", 0.4986, 0.8353, 0.5942], ["N", 0.4993, 0.336, 0.5942], ["N", 0.665, 0.6685, 0.5944], ["N", 0.8308, 0.0025, 0.5938], ["N", 0.6649, 0.1684, 0.5949], ["N", 0.8328, 0.5022, 0.5942], ["N", 0.9988, 0.8342, 0.594], ["N", 0.9993, 0.3373, 0.5939], ["Ga", 0.1666, 0.6668, 0.552], ["Ga", 0.3334, 1.0, 0.5518], ["Ga", 0.1671, 0.1675, 0.5516], ["Ga", 0.3337, 0.5008, 0.5518], ["Ga", 0.4997, 0.8337, 0.552], ["Ga", 0.5003, 0.334, 0.5519], ["Ga", 0.6664, 0.6669, 0.5519], ["Ga", 0.8325, 0.0004, 0.5516], ["Ga", 0.6662, 0.1668, 0.5523], ["Ga", 0.8334, 0.5001, 0.5519], ["Ga", 1.0, 0.833, 0.5516], ["Ga", 0.9998, 0.3339, 0.5517], ["N", 0.0, 0.5, 0.5377], ["N", 0.1667, 0.8333, 0.5377], ["N", 0.0, 0.0, 0.5377], ["N", 0.1667, 0.3333, 0.5377], ["N", 0.3333, 0.6667, 0.5377], ["N", 0.3333, 0.1667, 0.5377], ["N", 0.5, 0.5, 0.5377], ["N", 0.6667, 0.8333, 0.5377], ["N", 0.5, 0.0, 0.5377], ["N", 0.6667, 0.3333, 0.5377], ["N", 0.8333, 0.6667, 0.5377], ["N", 0.8333, 0.1667, 0.5377], ["Ga", 0.0, 0.5, 0.4953], ["Ga", 0.1667, 0.8333, 0.4953], ["Ga", 0.0, 0.0, 0.4953], ["Ga", 0.1667, 0.3333, 0.4953], ["Ga", 0.3333, 0.6667, 0.4953], ["Ga", 0.3333, 0.1667, 0.4953], ["Ga", 0.5, 0.5, 0.4953], ["Ga", 0.6667, 0.8333, 0.4953], ["Ga", 0.5, 0.0, 0.4953], ["Ga", 0.6667, 0.3333, 0.4953], ["Ga", 0.8333, 0.6667, 0.4953], ["Ga", 0.8333, 0.1667, 0.4953], ["N", 0.1667, 0.6667, 0.4814], ["N", 0.3333, 1.0, 0.4814], ["N", 0.1667, 0.1667, 0.4814], ["N", 0.3333, 0.5, 0.4814], ["N", 0.5, 0.8333, 0.4814], ["N", 0.5, 0.3333, 0.4814], ["N", 0.6667, 0.6667, 0.4814], ["N", 0.8333, 1.0, 0.4814], ["N", 0.6667, 0.1667, 0.4814], ["N", 0.8333, 0.5, 0.4814], ["N", 0.0, 0.8333, 0.4814], ["N", 1.0, 0.3333, 0.4814], ["Ga", 0.1667, 0.6667, 0.439], ["Ga", 0.3333, 1.0, 0.439], ["Ga", 0.1667, 0.1667, 0.439], ["Ga", 0.3333, 0.5, 0.439], ["Ga", 0.5, 0.8333, 0.439], ["Ga", 0.5, 0.3333, 0.439], ["Ga", 0.6667, 0.6667, 0.439], ["Ga", 0.8333, 1.0, 0.439], ["Ga", 0.6667, 0.1667, 0.439], ["Ga", 0.8333, 0.5, 0.439], ["Ga", 0.0, 0.8333, 0.439], ["Ga", 1.0, 0.3333, 0.439], ["N", 0.0, 0.5, 0.4252], ["N", 0.1667, 0.8333, 0.4252], ["N", 0.0, 0.0, 0.4252], ["N", 0.1667, 0.3333, 0.4252], ["N", 0.3333, 0.6667, 0.4252], ["N", 0.3333, 0.1667, 0.4252], ["N", 0.5, 0.5, 0.4252], ["N", 0.6667, 0.8333, 0.4252], ["N", 0.5, 0.0, 0.4252], ["N", 0.6667, 0.3333, 0.4252], ["N", 0.8333, 0.6667, 0.4252], ["N", 0.8333, 0.1667, 0.4252], ["Ga", 0.0, 0.5, 0.3828], ["Ga", 0.1667, 0.8333, 0.3828], ["Ga", 0.0, 0.0, 0.3828], ["Ga", 0.1667, 0.3333, 0.3828], ["Ga", 0.3333, 0.6667, 0.3828], ["Ga", 0.3333, 0.1667, 0.3828], ["Ga", 0.5, 0.5, 0.3828], ["Ga", 0.6667, 0.8333, 0.3828], ["Ga", 0.5, 0.0, 0.3828], ["Ga", 0.6667, 0.3333, 0.3828], ["Ga", 0.8333, 0.6667, 0.3828], ["Ga", 0.8333, 0.1667, 0.3828], ["N", 0.1667, 0.6667, 0.3689], ["N", 0.3333, 1.0, 0.3689], ["N", 0.1667, 0.1667, 0.3689], ["N", 0.3333, 0.5, 0.3689], ["N", 0.5, 0.8333, 0.3689], ["N", 0.5, 0.3333, 0.3689], ["N", 0.6667, 0.6667, 0.3689], ["N", 0.8333, 1.0, 0.3689], ["N", 0.6667, 0.1667, 0.3689], ["N", 0.8333, 0.5, 0.3689], ["N", 0.0, 0.8333, 0.3689], ["N", 1.0, 0.3333, 0.3689], ["H", 0.3333, 1.0, 0.3468], ["H", 0.1667, 0.1667, 0.3468], ["H", 0.3333, 0.5, 0.3468], ["H", 0.5, 0.8333, 0.3468], ["H", 0.6667, 0.6667, 0.3468], ["H", 0.6667, 0.1667, 0.3468], ["H", 0.8333, 0.5, 0.3468], ["H", 0.0, 0.8333, 0.3468], ["H", 1.0, 0.3333, 0.3468], ["Ga", 0.0019, 0.4976, 0.9993], ["Ga", 0.1687, 0.8346, 0.9969], ["Ga", 0.0013, 0.998, 0.9999], ["Ga", 0.1651, 0.3284, 0.9992], ["Ga", 0.3331, 0.6647, 0.008], ["Ga", 0.3312, 0.1644, 0.9956], ["Ga", 0.504, 0.4989, 0.999], ["Ga", 0.6739, 0.8325, 0.0001], ["Ga", 0.5019, 0.999, 0.9995], ["Ga", 0.6635, 0.3256, 0.0024], ["Ga", 0.8334, 0.6592, 0.9974], ["Ga", 0.8357, 0.1665, 0.0001], ["N", 0.1675, 0.6691, 0.0139], ["N", 0.3335, 0.9997, 0.0122], ["N", 0.1682, 0.1648, 0.0135], ["N", 0.335, 0.4975, 0.0136], ["N", 0.5035, 0.8313, 0.0138], ["N", 0.4957, 0.3293, 0.0135], ["N", 0.6704, 0.6637, 0.0134], ["N", 0.836, 0.0004, 0.0143], ["N", 0.6677, 0.161, 0.0149], ["N", 0.8342, 0.495, 0.0138], ["N", 0.9998, 0.8277, 0.0123], ["N", 0.0023, 0.3329, 0.0139], ["Ga", 0.1645, 0.6676, 0.0567], ["Ga", 0.3328, 0.0007, 0.0549], ["Ga", 0.1674, 0.1661, 0.0555], ["Ga", 0.3336, 0.4973, 0.0567], ["Ga", 0.5027, 0.8355, 0.0568], ["Ga", 0.498, 0.3318, 0.0556], ["Ga", 0.6678, 0.666, 0.0556], ["Ga", 0.8344, 0.0007, 0.0561], ["Ga", 0.6672, 0.1659, 0.0565], ["Ga", 0.8335, 0.4999, 0.0558], ["Ga", 0.9996, 0.8321, 0.0551], ["Ga", 0.0002, 0.3331, 0.0559], ["N", 0.0, 0.5, 0.0701], ["N", 0.1667, 0.8333, 0.0701], ["N", 0.0, 0.0, 0.0701], ["N", 0.1667, 0.3333, 0.0701], ["N", 0.3333, 0.6667, 0.0701], ["N", 0.3333, 0.1667, 0.0701], ["N", 0.5, 0.5, 0.0701], ["N", 0.6667, 0.8333, 0.0701], ["N", 0.5, 0.0, 0.0701], ["N", 0.6667, 0.3333, 0.0701], ["N", 0.8333, 0.6667, 0.0701], ["N", 0.8333, 0.1667, 0.0701], ["Ga", 0.0, 0.5, 0.1125], ["Ga", 0.1667, 0.8333, 0.1125], ["Ga", 0.0, 0.0, 0.1125], ["Ga", 0.1667, 0.3333, 0.1125], ["Ga", 0.3333, 0.6667, 0.1125], ["Ga", 0.3333, 0.1667, 0.1125], ["Ga", 0.5, 0.5, 0.1125], ["Ga", 0.6667, 0.8333, 0.1125], ["Ga", 0.5, 0.0, 0.1125], ["Ga", 0.6667, 0.3333, 0.1125], ["Ga", 0.8333, 0.6667, 0.1125], ["Ga", 0.8333, 0.1667, 0.1125], ["N", 0.1667, 0.6667, 0.1264], ["N", 0.3333, 1.0, 0.1264], ["N", 0.1667, 0.1667, 0.1264], ["N", 0.3333, 0.5, 0.1264], ["N", 0.5, 0.8333, 0.1264], ["N", 0.5, 0.3333, 0.1264], ["N", 0.6667, 0.6667, 0.1264], ["N", 0.8333, 1.0, 0.1264], ["N", 0.6667, 0.1667, 0.1264], ["N", 0.8333, 0.5, 0.1264], ["N", 0.0, 0.8333, 0.1264], ["N", 1.0, 0.3333, 0.1264], ["Ga", 0.1667, 0.6667, 0.1688], ["Ga", 0.3333, 1.0, 0.1688], ["Ga", 0.1667, 0.1667, 0.1688], ["Ga", 0.3333, 0.5, 0.1688], ["Ga", 0.5, 0.8333, 0.1688], ["Ga", 0.5, 0.3333, 0.1688], ["Ga", 0.6667, 0.6667, 0.1688], ["Ga", 0.8333, 1.0, 0.1688], ["Ga", 0.6667, 0.1667, 0.1688], ["Ga", 0.8333, 0.5, 0.1688], ["Ga", 0.0, 0.8333, 0.1688], ["Ga", 1.0, 0.3333, 0.1688], ["N", 0.0, 0.5, 0.1827], ["N", 0.1667, 0.8333, 0.1827], ["N", 0.0, 0.0, 0.1827], ["N", 0.1667, 0.3333, 0.1827], ["N", 0.3333, 0.6667, 0.1827], ["N", 0.3333, 0.1667, 0.1827], ["N", 0.5, 0.5, 0.1827], ["N", 0.6667, 0.8333, 0.1827], ["N", 0.5, 0.0, 0.1827], ["N", 0.6667, 0.3333, 0.1827], ["N", 0.8333, 0.6667, 0.1827], ["N", 0.8333, 0.1667, 0.1827], ["Ga", 0.0, 0.5, 0.2251], ["Ga", 0.1667, 0.8333, 0.2251], ["Ga", 0.0, 0.0, 0.2251], ["Ga", 0.1667, 0.3333, 0.2251], ["Ga", 0.3333, 0.6667, 0.2251], ["Ga", 0.3333, 0.1667, 0.2251], ["Ga", 0.5, 0.5, 0.2251], ["Ga", 0.6667, 0.8333, 0.2251], ["Ga", 0.5, 0.0, 0.2251], ["Ga", 0.6667, 0.3333, 0.2251], ["Ga", 0.8333, 0.6667, 0.2251], ["Ga", 0.8333, 0.1667, 0.2251], ["N", 0.1667, 0.6667, 0.2389], ["N", 0.3333, 1.0, 0.2389], ["N", 0.1667, 0.1667, 0.2389], ["N", 0.3333, 0.5, 0.2389], ["N", 0.5, 0.8333, 0.2389], ["N", 0.5, 0.3333, 0.2389], ["N", 0.6667, 0.6667, 0.2389], ["N", 0.8333, 1.0, 0.2389], ["N", 0.6667, 0.1667, 0.2389], ["N", 0.8333, 0.5, 0.2389], ["N", 0.0, 0.8333, 0.2389], ["N", 1.0, 0.3333, 0.2389], ["H", 0.3333, 1.0, 0.261], ["H", 0.1667, 0.1667, 0.261], ["H", 0.3333, 0.5, 0.261], ["H", 0.5, 0.8333, 0.261], ["H", 0.6667, 0.6667, 0.261], ["H", 0.6667, 0.1667, 0.261], ["H", 0.8333, 0.5, 0.261], ["H", 0.0, 0.8333, 0.261], ["H", 1.0, 0.3333, 0.261], ["O", 0.2471, 0.9865, 0.7459], ["Sc", 0.9267, 0.4836, 0.7456], ["O", 0.8565, 0.3632, 0.6991], ["Sc", 0.1618, 0.1714, 0.6684], ["O", 0.7375, 0.1682, 0.8629], ["O", 0.0652, 0.5645, 0.9022], ["Sc", 0.6595, 0.6698, 0.6756], ["Sc", 0.6667, 0.4443, 0.9384], ["O", 0.0073, 0.171, 0.6937], ["Sc", 0.6559, 0.1762, 0.7115], ["Sc", 0.3339, 0.0038, 0.6748], ["O", 0.6914, 0.8382, 0.9609], ["Sc", 0.8392, 0.0103, 0.9384], ["Sc", 0.1228, 0.3958, 0.804], ["O", 0.6831, 0.9882, 0.9127], ["O", 0.9524, 0.3743, 0.7779], ["O", 0.1362, 0.2251, 0.7841], ["Sc", 0.0904, 0.1942, 0.8757], ["Sc", 0.6221, 0.2266, 0.8405], ["Sc", 0.634, 0.4079, 0.7747], ["O", 0.3326, 0.1673, 0.6478], ["O", 0.8842, 0.7293, 0.8503], ["O", 0.7235, 0.3238, 0.7455], ["La", 0.3462, 0.7283, 0.7472], ["O", 0.0084, 0.2967, 0.897], ["Sc", 0.4053, 0.1782, 0.8894], ["O", 0.4568, 0.0464, 0.855], ["O", 0.5788, 0.0635, 0.7473], ["O", 0.3287, 0.6701, 0.6489], ["Sc", 0.1121, 0.0039, 0.9274], ["O", 0.6663, 0.3558, 0.6481], ["Sc", 0.834, 0.8741, 0.8677], ["O", 0.9942, 0.997, 0.9606], ["La", 0.9533, 0.5914, 0.8179], ["O", 0.7764, 0.3731, 0.914], ["O", 0.9486, 0.899, 0.7527], ["O", 0.9976, 0.6868, 0.6966], ["O", 0.4932, 0.674, 0.6945], ["O", 0.152, 0.0025, 0.6937], ["O", 0.3308, 0.833, 0.6965], ["O", 0.1681, 0.3436, 0.6477], ["O", 0.1685, 0.5111, 0.6955], ["O", 0.2338, 0.2034, 0.9025], ["O", 0.0385, 0.521, 0.9606], ["Sc", 0.1002, 0.4261, 0.931], ["Sc", 0.8862, 0.3656, 0.8784], ["La", 0.2432, 0.6028, 0.8698], ["O", 0.2944, 0.5605, 0.7899], ["Sc", 0.0048, 0.6575, 0.934], ["O", 0.161, 0.7616, 0.844], ["Sc", 0.3445, 0.8991, 0.8259], ["O", 0.1971, 0.3362, 0.842], ["La", 0.6434, 0.5266, 0.8622], ["O", 0.4826, 0.2907, 0.8531], ["O", 0.051, 0.0159, 0.8505], ["O", 0.1772, 0.3409, 0.9598], ["O", 0.6216, 0.2325, 0.7975], ["O", 0.7605, 0.8922, 0.8293], ["O", 0.4273, 0.2678, 0.7637], ["O", 0.4767, 0.9843, 0.6485], ["Sc", 0.3558, 0.9301, 0.9298], ["Sc", 0.997, 0.3378, 0.6753], ["O", 0.515, 0.386, 0.9079], ["O", 0.7792, 0.429, 0.8492], ["Sc", 0.5027, 0.8452, 0.6739], ["O", 0.3201, 0.3257, 0.6943], ["O", 0.9896, 0.7944, 0.9077], ["O", 0.307, 0.0475, 0.807], ["O", 0.5064, 0.9888, 0.9602], ["La", 0.5294, 0.7158, 0.9257], ["O", 0.4066, 0.8748, 0.7866], ["Sc", 0.6748, 0.1672, 0.9363], ["O", 0.5098, 0.4978, 0.9589], ["Sc", 0.8323, 0.015, 0.6717], ["O", 0.6636, 0.8412, 0.6482], ["O", 0.8192, 0.0518, 0.7684], ["O", 0.3009, 0.5068, 0.9143], ["Sc", 0.1637, 0.671, 0.6744], ["O", 0.59, 0.7698, 0.7573], ["O", 0.8288, 0.673, 0.6483], ["La", 0.3406, 0.2748, 0.8138], ["O", 0.8368, 0.1697, 0.9599], ["O", 0.8519, 0.1792, 0.6479], ["O", 0.4943, 0.505, 0.6489], ["O", 0.6344, 0.2904, 0.9636], ["O", 0.6798, 0.9961, 0.6996], ["Sc", 0.3381, 0.349, 0.9349], ["O", 0.3053, 0.159, 0.9556], ["Sc", 0.0851, 0.8572, 0.8693], ["Sc", 0.5019, 0.3376, 0.6738], ["O", 0.4474, 0.7986, 0.8456], ["O", 0.5144, 0.1011, 0.909], ["O", 0.8288, 0.6167, 0.9581], ["O", 0.8254, 0.8434, 0.6949], ["O", 0.2458, 0.9762, 0.8988], ["Sc", 0.9905, 0.8396, 0.6711], ["O", 0.9983, 0.5076, 0.649], ["O", 0.1693, 0.8322, 0.9559], ["O", 0.3928, 0.8061, 0.9049], ["O", 0.1078, 0.6763, 0.7514], ["O", 0.653, 0.7212, 0.8853], ["Sc", 0.4185, 0.0666, 0.7704], ["O", 0.5702, 0.5001, 0.809], ["O", 0.1603, 0.8357, 0.6487], ["O", 0.9527, 0.0165, 0.9024], ["O", 0.9944, 0.0021, 0.6464], ["O", 0.0417, 0.4628, 0.8389], ["O", 0.6631, 0.5047, 0.6939], ["La", 0.2162, 0.1794, 0.7375], ["Sc", 0.3304, 0.5058, 0.675], ["Sc", 0.56, 0.9715, 0.8781], ["O", 0.8357, 0.5617, 0.7726], ["Sc", 0.76, 0.9049, 0.7372], ["O", 0.4861, 0.1706, 0.6962], ["Sc", 0.8243, 0.5007, 0.6736], ["La", 0.9571, 0.9954, 0.799], ["Sc", 0.7501, 0.1891, 0.7728], ["Sc", 0.0676, 0.8223, 0.7354], ["La", 0.5421, 0.7279, 0.8062]]}, "definitions": "The barrier for holes is the channel's valence edge less the insulator's, and that for electrons is the insulator's conduction edge less the channel's. By our own rule, the glass's valence edge passes over one filled level for every 20 anions, which in oxides usually puts it 0.2 to 0.7 eV under the highest, and with nitrogen can put it further. Its conduction edge passes over up to as many empty levels that are spread over fewer than ten atoms.", "run_times": ["r²SCAN and HSE06 on the channel's crystal (4 atoms): 11 s on 16 vCPUs (Intel Xeon).", "melt, quench and vibrations of the glass with PET-MAD, 6 runs (100 atoms): 1,776 to 2,108 s each on 4 vCPUs (AMD EPYC).", "r²SCAN relaxation of the glass in the DFT code, 6 runs (100 atoms): 140 to 471 s each on 16 vCPUs (AMD EPYC, Intel Xeon).", "levels of the glass in the DFT code, once with HSE06 and twice with dielectric-dependent PBE0, 6 runs (100 atoms): 252 to 599 s each on 16 vCPUs (AMD EPYC, Intel Xeon).", "melt and quench of the insulator on the channel with PET-MAD, 10 runs (287 atoms): 689 to 2,045 s each on 16 vCPUs (AMD EPYC, Intel Xeon).", "r²SCAN relaxation of the stack in the DFT code, 10 runs (377 atoms): 352 to 1,118 s each on 16 vCPUs (AMD EPYC, Intel Xeon)."]}